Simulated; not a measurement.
{"formula": "Sr2ScGaO5", "space_group": "Ima2", "property": "point defect", "of": {"defect": "N on O's site", "site": ["O", "4b", 0.25, 0.6592, 0.3447]}, "method": {"name": "HSE06 supercell at one k-point, with the atoms held where r²SCAN left them after a search in PBEsol, and corrected for its size", "program": "VASP 6.6.1, with our DFT code for the band gap and the permittivities, and pydefect 0.10.1 for the correction"}, "notes": ["The remaining notes are on the crystal's structure and ground state.", "The gap in r²SCAN is typically 20 to 30% too narrow, by our tests."], "caution": "Some of these results are doubtful; see the notes after them.", "values": {"stable_charges": null, "transition_levels": null}, "structure": {"cell": {"a": 15.112, "b": 5.925, "c": 5.697}, "sites": [["Sr", "8c", 0.1116, 0.0205, 0], ["Sc", "4a", 0, 0, 0.4937], ["Ga", "4b", 0.25, 0.5722, 0.0238], ["O", "4b", 0.25, 0.6592, 0.3447], ["O", "8c", 0.012, 0.7465, 0.2459], ["O", "8c", 0.1441, 0.0663, 0.4721]], "relaxed_in": "r²SCAN", "starting_structure": "a calculated one from the Materials Project"}, "ground_state": {"method": "r²SCAN", "program": "our DFT code", "energy_above_hull_meV_per_atom": 0, "magnetic_order": "none"}, "notes_on_the_results": {"notes": ["Charges from +3 to −1 were calculated, in a supercell of 90 atoms whose images lie 11.8 Å apart. There, at one mean-value k-point, away from Γ, VASP relaxed 18 defect structures with PBEsol, and then, with r²SCAN, the best at each charge that the defect held. A relaxation stops, often at its first step in the second functional, once it is predicted to gain under 4 meV more in the first or 8 meV in the second, and that gain is counted. One that runs out of steps may have up to 50 meV left. The size correction (after Kumagai and Oba) uses a static permittivity of 12 to 21 by axis. Of three sites it is on the one that is lowest at a charge of −1, by 0.47 and 1.28 eV in PBEsol. Its other charges were started only there, and on another site its levels may differ.", "VASP then ran HSE06 on five of the defect's structures and on the perfect cell, with the atoms held. Those are the states that were stable in r²SCAN or might become so, and the hybrid hasn't tested any other charge. The valence-band top is the perfect cell's highest level, moved by r²SCAN's step from its k-point to the true top, and the gap of 4.5 eV is HSE06's by our DFT code.", "Its levels in HSE06 aren't settled, since not every run finished soundly.", "Counting from the valence-band top, the study from r²SCAN's energies, in the same gap, has (+2/0) at 0.19 eV; (0/−1) at 1.62 eV. Not all of that study's levels are settled.", "These further numbers aren't settled. By HSE06's own states, at +2, +1, 0 and −1, (+2/0) lies 0.29 eV above the valence-band top, and (0/−1) lies 1.56 eV above the valence-band top."], "on_the_method": {"known_error": "Only two deep acceptors' levels were checked, which were 0.06 and 0.13 eV deeper than measured."}}, "run_times": {"this_property": ["Our DFT code, r²SCAN single point (18 atoms, 32 k-points): 11 s on 4 vCPUs (AMD EPYC).", "Our DFT code, HSE06 single point (18 atoms, 32 k-points): 54 s on 16 vCPUs (AMD EPYC).", "Our DFT code, r²SCAN single point with band energies (18 atoms, 75 k-points, bands at 4 k-points): 16 s on 4 vCPUs (AMD EPYC).", "Our DFT code, r²SCAN DFPT Γ-point phonons, permittivity and Born charges with their ground state (18 atoms, 32 k-points, further k-points of its own for the field's response): 6.7 min on 4 vCPUs (AMD EPYC 7R43).", "pydefect, finite-size charge corrections, 22 runs: 2 to 3 s each on 4 vCPUs, summing to 55 s.", "Its runs, timed or not, include those on the perfect crystal, and the semilocal search for the defect's structures."]}}